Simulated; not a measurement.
{"formula": "Na3LiNp2Se6", "space_group": "C2/m", "property": "effective masses", "method": {"name": "r²SCAN+rVV10 without spin–orbit coupling or phonons, as the bare bands' conductivity masses, averaged over each edge's carriers at 300 K", "program": "The DFT code and BoltzTraP2 26.3.1"}, "notes": ["A carrier's mass is the harmonic mean over directions.", "The distance to the next band is the least at one k-point, among the states within 0.1 eV of the edge.", "The masses are averaged over magnetic domains.", "The moments are held in their order, which a real crystal may have lost at 300 K. Another order, even of nearly the same energy, can halve or double a heavy mass.", "Values are capped at 50 mₑ. A heavier mass is only rough, and the interpolation's noise can make it far too light.", "In reality an actinide's 5f bands are much changed by spin–orbit coupling and by correlation, which are left out, so the figures for any edge that is made of them are only a rough guide.", "The remaining notes are on the crystal's structure and ground state.", "A partly filled 5f shell has several states in r²SCAN, and a calculation can end in one that is up to 0.1 eV per atom above the lowest, with another gap and another ranking of the magnetic orders.", "The ground state's moments on neptunium are the spins alone, without the orbital moments that spin–orbit coupling brings. The real moments on neptunium, and their order, may be quite different, or they may vanish.", "r²SCAN puts the filled 5f levels of neptunium too high and the empty ones too low, so the real gap may be much wider than r²SCAN's.", "With spin–orbit coupling a gap in r²SCAN+rVV10 is usually too narrow, so it needn't be nearer the real one than the gap without.", "r²SCAN+rVV10 can choose the wrong magnetic order, or give one to a crystal that really has none."], "caution": "Some of these results are doubtful; see the notes after them.", "structure": {"cell": {"a": 7.13, "b": 12.342, "c": 7.208, "beta": 109.22}, "sites": [["Na", "2a", 0, 0, 0], ["Na", "4g", 0, 0.337, 0], ["Li", "2d", 0, 0.5, 0.5], ["Np", "4h", 0, 0.167, 0.5], ["Se", "4i", 0.2359, 0, 0.7309], ["Se", "8j", 0.2476, 0.3294, 0.7306]], "relaxed_in": "r²SCAN+rVV10", "starting_structure": "a calculated one from the Alexandria database"}, "values": {"electron_mass_mₑ": "over 50", "electron_masses_by_direction_mₑ": {"along a": 49, "along b": "over 50", "normal to the ab plane": "over 50"}, "electron_density_of_states_mass_mₑ": 21, "effective_density_of_conduction_states_at_300_K_per_cm3": 2.4e+21, "distance_to_the_next_conduction_band_of_its_spin_eV": 0.05, "hole_mass_mₑ": 10, "hole_masses_by_direction_mₑ": {"at 3° from c": 7.9, "along b": 11, "at 3° from the normal to the bc plane": 12}, "hole_density_of_states_mass_mₑ": 6.0, "effective_density_of_valence_states_at_300_K_per_cm3": 3.7e+20, "distance_to_the_next_valence_band_of_its_spin_eV": 0.01}, "ground_state": {"method": "r²SCAN+rVV10", "program": "dft", "energy_above_hull_meV_per_atom": 0, "magnetic_order": "antiferromagnetic"}, "notes_on_the_results": {"notes": ["Electrons: 48.8 mₑ along a, 69 along b and 710 normal to the ab plane, with a harmonic mean of 82. Their density-of-states mass, with all bands and valleys, is 20.9 mₑ. At the edge's own wavevector, the next band of its spin lies 0.08 eV higher. Among the states within 0.1 eV of the edge, that vertical distance falls to about 0.05 eV.", "The gap of these bands, 1.15 eV, is well under HSE06's, 2.21, so their edges may be other states than the real ones, or have other shapes.", "The magnetic cell is twice as large as the crystal's primitive cell. That folds the bands, so the next band can be the same one, brought from another wavevector.", "The remaining notes are on the crystal's structure and ground state.", "The ground state's band edges weren't searched for again with spin–orbit coupling, so its gap with that may be too wide."], "on_the_method": {"known_error": "We have no test on magnets or on bands as narrow as its electrons' and holes', whose masses depend strongly on the functional, and whose real carriers often hop as small polarons."}}, "run_times": {"this_property": ["r²SCAN+rVV10 single point with band energies, 5 runs (24 atoms, 80 k-points, spin-polarised): from 8.4 min (bands at 56 k-points) to 37 min (bands at 320 k-points) on 16 vCPUs, summing to 97 min.", "BoltzTraP2, band interpolation and Boltzmann transport (24 atoms, 26 bands, 230 irreducible k-points): 5 s on 4 vCPUs (AMD EPYC).", "Together these used 26 vCPU-hours."]}}